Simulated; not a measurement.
{"formula": "CrSb(PO4)2", "space_group": "P2_1/m", "property": "Mössbauer parameters", "of": {"nucleus": "121Sb"}, "method": {"name": "r²SCAN", "program": "dft", "known_error": "In our tests its isomer shifts missed 16 measured ones by 0.5 mm/s on average, and its quadrupole couplings missed 83 measured ones of various elements, three of them Sb's, by 10% in the median."}, "notes": ["The parameters are for atoms at rest. Velocities are for the γ ray of 37.13 keV. They are calculated without the U, on the structure and in the magnetic order that r²SCAN+U gave. The coupling is eQVzz, for the ground level's tabulated quadrupole moment Q of −543 mb (Stone, IAEA, INDC(NDS)-0833, 2021).", "The hyperfine field rests on the calculated magnetic order, leaves out its orbital and dipolar parts, and isn't given as a value. At Sb in Pd₂MnSb it was 15% too large (Phys. Rev. C 13, OSTI 7362589).", "The isomer shift is against InSb, from the density at the nucleus by a straight line that is fitted to the measured shifts of 16 sites. In our tests that line put InSb itself at +0.47 mm/s, and not at zero. How well it ranks similar crystals hasn't been tested.", "Spin–orbit coupling is left out, which can move the gradients at and beside Sb. In our tests it moved some heavy elements' by next to nothing, and Bi's in Bi₂Se₃ by over half.", "The gradients are those of the magnetic state, whose order, uneven filling of the orbitals or slight distortion can give a site a gradient or an asymmetry that the structure's symmetry forbids.", "The remaining notes are on the crystal's structure and ground state.", "In our tests on oxides, the gap in r²SCAN with a U missed measured ones by 0.5 eV on average, and was about as often too wide as too narrow.", "r²SCAN+U can choose the wrong magnetic order, or give one to a crystal that really has none."], "values": {"sites": {"Sb": {"isomer_shift_mm_per_s": -8.85, "quadrupole_coupling_mm_per_s": 11.93, "Vzz_1e21_V_per_m2": -27.2, "asymmetry": 0.29, "Vzz_axis": "at 27° to its shortest bond (to O)", "contact_hyperfine_field_T": null}}}, "structure": {"cell": {"a": 4.828, "b": 5.802, "c": 10.993, "beta": 100.65}, "sites": [["Cr", "2e", 0.0476, 0.25, 0.3037], ["Sb", "2e", 0.4941, 0.25, 0.7704], ["P", "2e", 0.5609, 0.25, 0.126], ["P", "2e", 0.8854, 0.25, 0.5706], ["O", "2e", 0.2082, 0.25, 0.6126], ["O", "2e", 0.2805, 0.25, 0.1702], ["O", "2e", 0.5434, 0.25, 0.9904], ["O", "2e", 0.8181, 0.25, 0.4305], ["O", "4f", 0.2469, 0.5461, 0.8062], ["O", "4f", 0.244, 0.537, 0.3744]], "relaxed_in": "r²SCAN+U (U = 1 eV on Cr)", "starting_structure": "a calculated one from the Materials Project"}, "ground_state": {"method": "r²SCAN+U", "program": "dft", "energy_above_hull_meV_per_atom": 83, "magnetic_order": "antiferromagnetic"}, "notes_on_the_results": {"notes": ["At Sb the calculation gives a contact hyperfine field of size 3.7 T.", "By Löwdin's projections, Sb's valence shell holds 1.82 s and 1.59 p electrons, of which the p orbital along the axis of Vzz holds 0.63 electrons, and the two across it 0.48 each on average. These counts move charge from anions to cations, so they compare only between sites with like neighbours, and to about 0.03 electron. In our tests an imbalance of under 0.2 electron followed the gradient poorly. In a few test crystals an s electron was worth about −19 mm/s of shift, and a p electron +1."]}, "run_times": {"this_property": ["r²SCAN single point, 2 runs (48 atoms, spin-polarised): 14 s (16 k-points) and 23 s (72 k-points) on 16 vCPUs (AMD EPYC).", "r²SCAN single point with electric field gradients (48 atoms, 72 k-points, spin-polarised): 42 s on 16 vCPUs (AMD EPYC).", "r²SCAN single point (48 atoms, 72 k-points, spin-polarised): 53 s on 16 vCPUs (AMD EPYC).", "Together these used 35 vCPU-minutes."]}}